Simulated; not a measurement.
{"formula": "NaCd2PuO6", "space_group": "R3", "property": "relaxed structure and formation energy", "method": {"name": "r²SCAN", "program": "dft", "known_error": "On compounds of Pa to Cm in our tests, with or without rVV10, it missed over 50 measured formation enthalpies by 0.07 to 0.08 eV per atom and 147 volumes by 2.2% on average."}, "notes": ["A learned potential took the relaxation's first steps, and DFT finished it. No distortion of lower symmetry was looked for, except any that an order of spins or orbitals brings, so the crystal may be unstable against one.", "The values with spin–orbit coupling rest on a further run, with no atom moved and the spins started along c. All the others leave it out. With Pa to Cm we haven't tested the coupling's effect on the formation energy against measurement, and it can differ much between functionals and between programs.", "The hull is built from a list of measured and predicted phases of these elements, in the same method. Most of those were relaxed by a learned potential and then loosely by DFT, which in a few left the potential's cell as it was.", "In our tests the cohesive energies of Th to Cm missed by up to 1 eV per atom.", "The density takes Pu's mass number as 244.", "A label such as Cd1 counts that element's sites, in the structure's order.", "The formation energy is relative to bcc Na, hcp Cd, distorted δ-Pu (not its usual form, antiferromagnetic in r²SCAN, unlike the real metal) and O₂ molecules.", "Our list of phases has no other structure of this formula, so none was compared.", "A partly filled 5f shell has several states in r²SCAN, and a calculation can end in one that is up to 0.1 eV per atom above the lowest, with another gap and another ranking of the magnetic orders.", "The moments on plutonium are the spins alone, without the orbital moment, which opposes the spin and is usually as large or larger. The real moments on plutonium, and their order, may be quite different, or they may vanish.", "Plutonium has no stable isotope, so this crystal is radioactive.", "With spin–orbit coupling a gap in r²SCAN is usually too narrow, so it needn't be nearer the real one than the gap without.", "r²SCAN can choose the wrong magnetic order, or give one to a crystal that really has none."], "caution": "Some of these results are doubtful; see the notes after them.", "values": {"formation_energy_eV_per_atom": -1.864, "energy_above_hull_meV_per_atom": 67, "cohesive_energy_eV_per_atom": 4.21, "band_gap_eV": 1.7, "gap_is_direct": false, "least_direct_gap_eV": 1.93, "density_g_per_cm3": 7.1, "volume_Å3_per_atom": 13.76, "magnetic_order": "ferromagnetic", "kind_of_order_is_decided_in_this_method": false, "net_moment_μB_per_formula_unit": 1.0, "formation_energy_with_spin_orbit_eV_per_atom": -1.928, "band_gap_with_spin_orbit_eV": 1.44, "dimensions_of_bonding": 3, "is_polar": true, "nearest_neighbours_Å": {"Pu–O": 2.0, "Cd–O": 2.22, "Na–O": 2.28}, "neighbours": {"Na": "6 O (3 at 2.28 and 3 at 2.44 Å) [NaO₆ octahedron, angles 83 to 99°]", "Cd1": "6 O (3 at 2.22 and 3 at 2.45 Å) [CdO₆ octahedron, uneven bonds, angles 74 to 110°]", "Cd2": "6 O (3 at 2.22 and 3 at 2.49 Å) [CdO₆ octahedron, uneven bonds, angles 67 to 109°]", "Pu": "6 O (3 at 2.00 and 3 at 2.02 Å) [PuO₆ octahedron, angles 86 to 94°]", "O1": "1 Pu at 2.00 Å, 2 Cd at 2.22 and 2.49 Å and 1 Na at 2.28 Å", "O2": "1 Pu at 2.02 Å, 2 Cd at 2.22 and 2.45 Å and 1 Na at 2.44 Å"}, "shortest_distances_of_other_pairs_Å": {"Cd–Pu": 3.16, "Na–Cd": 3.16}, "lowest_mixture_of_other_formulas": [{"formula": "Na2Pu2O7", "space_group": "P2_1/m", "share_of_atoms": 0.55, "formation_energy_eV_per_atom": -2.595, "structure_is_by_analogy": true}, {"formula": "CdO", "space_group": "Fm-3m", "share_of_atoms": 0.4, "formation_energy_eV_per_atom": -1.257, "structure_is_from": "the Materials Project"}, {"formula": "O2", "space_group": "C2/m", "share_of_atoms": 0.05, "formation_energy_eV_per_atom": -0.028, "structure_is_from": "the Materials Project"}], "energy_above_that_mixture_meV_per_atom": 67}, "structure": {"cell": {"a": 5.64, "c": 14.979}, "sites": [["Na", "3a", 0, 0, 0], ["Cd", "3a", 0, 0, 0.2109], ["Cd", "3a", 0, 0, 0.7219], ["Pu", "3a", 0, 0, 0.5111], ["O", "9b", 0.0121, 0.727, 0.5936], ["O", "9b", 0.0463, 0.3518, 0.1053]], "relaxed_in": "r²SCAN", "before_relaxation": {"source": "a calculated one from the Alexandria database", "space_group": "R3", "cell": {"a": 5.713, "c": 15.325}, "sites": [["Na", "3a", 0, 0, 0], ["Cd", "3a", 0, 0, 0.2102], ["Cd", "3a", 0, 0, 0.7219], ["Pu", "3a", 0, 0, 0.5131], ["O", "9b", 0.0094, 0.7263, 0.5945], ["O", "9b", 0.0455, 0.3553, 0.1078]]}}, "notes_on_the_results": {"notes": ["The lowest orders that were compared lie within 1 meV per magnetic atom of each other, so in this method the crystal would order only below about 10 K, if at all, unless other pairs of spins couple more strongly.", "Through its 6 O, Na shares a face with 1 Cd, edges with 3 Cd, and corners with 3 Cd and 6 Pu. Through its 6 O, Cd1 shares a face with 1 Na, edges with 3 Pu, and corners with 3 Na and 6 Cd (Cd–O–Cd 118 to 126°). Through its 6 O, Cd2 shares a face with 1 Pu, edges with 3 Na, and corners with 6 Cd (Cd–O–Cd 118 to 126°) and 3 Pu. Through its 6 O, Pu shares a face with 1 Cd, edges with 3 Cd, and corners with 6 Na and 3 Cd.", "The magnetic order is undecided, since the lowest states are too close to rank with confidence.", "The band gap runs from the top of the valence bands at the zone-boundary point k = (0.5, 0, 0.5) in the minority spin to the bottom of the conduction bands at the zone-boundary point k = (0, 0, 1.5) in the other. The least direct gap within one spin lies at a point near k = (0.01, 0, 0.72). r²SCAN puts the filled 5f levels of plutonium too high and the empty ones too low, so the real gap may be much wider than r²SCAN's, as it was by 1.5 to 2 eV in our tests of three dioxides. Here k is in the reciprocal axes of the conventional cell."]}, "run_times": {"relaxation_and_ground_state": ["The learned potential PET-OMat, first guess at the structure, which DFT may not use (10 atoms): 9 s on 4 vCPUs (Intel Xeon).", "r²SCAN single point, 5 runs: from 10 s (10 atoms, 50 k-points, light settings) to 34 s (20 atoms, 25 k-points, spin-polarised, light settings) on 4 vCPUs (Intel Xeon), summing to 2.1 min.", "r²SCAN single point, 9 runs (spin-polarised): from 12 s (20 atoms, 25 k-points, light settings) to 82 s (20 atoms, 196 k-points) on 16 vCPUs (Intel Xeon), summing to 4.5 min.", "r²SCAN relaxation (10 atoms, 4×4×4 k-mesh, spin-polarised, 10 steps): 3.6 min on 4 vCPUs (Intel Xeon).", "r²SCAN single point with band energies, 3 runs (10 atoms, 392 k-points, spin-polarised): from 48 s (bands at 61 k-points) to 62 s (bands at 89 k-points) on 16 vCPUs (Intel Xeon), summing to 2.8 min.", "r²SCAN single point with band energies (10 atoms, 50 k-points, bands at 11 k-points, spin-polarised): 39 s on 4 vCPUs (Intel Xeon).", "r²SCAN+SOC single point with band energies (10 atoms, 50 k-points, bands at 11 k-points): 88 s on 4 vCPUs (Intel Xeon).", "r²SCAN+SOC single point with band energies (10 atoms, 50 k-points, with a search for the band edges over many further k-points): 3.0 min on 16 vCPUs (Intel Xeon).", "Together these used 3.3 vCPU-hours."]}}